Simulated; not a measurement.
{"film": "amorphous Ga₂O₃", "defect": "one H in an oxygen vacancy", "method": "Plane-wave PAW DFT in VASP 6.6.1, with the potentials In_d, Ga_d_GW, Zn, O and H, at 450 eV, in a periodic amorphous cell of about 72 metal atoms, made self-consistent at the one k-point (¼, ¼, ¼). Each run begins with a rough one in PBEsol, which in a charged cell gives a BRMIX warning, as it starts from neutral atoms. Every run is a single point at a structure that r²SCAN relaxed in our DFT code, in a cell that a learned potential had quenched. A defect's structure is a minimum from a search about one site. It needn't be the lowest there, nor its charge the stable one. The cell has one defect for about 100 O, and a uniform background cancels any charge. Its O are matched to the perfect film's by the least movement, which also names any vacant site, and a distance from the defect is from the nearest of that site and its H. r²SCAN and LAK are meta-GGAs, and HSE06 is a screened hybrid. A hyperfine coupling, as ESR or ENDOR sees it, is between the cell's one unpaired electron and a nucleus, with the atoms at rest, scalar relativity and no spin–orbit coupling. It has an isotropic (Fermi contact) part and a dipolar one, and its principal values include both. The core's polarisation is included for O, and left out for the metals. The nuclear g-factors are 5.586 for ¹H, −0.758 for ¹⁷O, 1.231 for ¹¹⁵In, 1.344 for ⁶⁹Ga and 0.350 for ⁶⁷Zn, from PySCF's table. An atom's spin is that within its own sphere, so the atoms' spins add up to less than one, and H's small sphere holds only about 37% of a neutral H atom's. The spread is the share of the atoms over which the spin lies, by the participation ratio of their spins' sizes. The pattern's standard deviation is that in field of all the ESR lines together, resolved splittings included, from the couplings of all the cell's In, Ga and H, taken as those isotopes, over all directions, at a g of 2 and in a much greater field. It isn't one line's width, and where one nucleus gives most of it, ESR may see separate lines. In, Ga and Zn count as bonded to O within 2.65, 2.35 and 2.5 Å, and to H within 2.45, 2.2 and 2.25, and H to O within 1.3.", "film's_making": "The film is modelled by 8 cubic, periodic and stoichiometric cells of 180 atoms, with no surface and no hydrogen of their own. A learned potential cooled each from a melt, at 10 K/ps from 1,900 to 700 K, at no pressure. r²SCAN relaxed the cells to zero pressure, though a cube keeps a shear stress of about 1 GPa, and aged them: it put a vacancy (neutral, and +2) or a proton at each O, or a hydride beside each metal atom, relaxed, undid that and relaxed again, and kept any form that was over 0.04 eV lower with no O–O or metal–metal bond. A wider search can still find lower ones. A sputtered or ALD film isn't made so, and its structure may differ.", "known_errors": "Such a form is almost never the stable one, and many sites have none. Of about 2,100, 99% lay over the mean of the two neighbouring charges in HSE06, and a neutral H atom by 1.7 to 3.2 eV. In eight small radicals in r²SCAN, each element's largest principal values were on average within 3% of those of PySCF with all electrons. In another, whose spin lies in a p orbital of O, r²SCAN's isotropic part there was 50% too large, and HSE06's 4%. At a Zn with spin in its d shell, the core's term that is left out can exceed the isotropic coupling. In six defects' cells in r²SCAN, four k-points moved the largest isotropic coupling by at most 3%, though in three the gap closed, so a larger cell, which wasn't tried, might not hold the electron so. LAK's and HSE06's values are at r²SCAN's structure, and would differ at their own. No second code has repeated a film.", "lab_check": "Against the largest principal values at ten nuclei, of interstitial Zn in ZnSe, H in CaF₂, muonium in MgO and the radicals ZnH, GaO and InO, HSE06's median miss was 5%, with eight within 30%, which passes our bars of 15% and three quarters. r²SCAN's was 5%, and LAK's 6%. But the only Ga and In among them, in GaO and InO, were 46 and 68% too small in HSE06, 30 and 44% in r²SCAN, and 10 and 12% in LAK. We found no measured coupling of a vacancy, or in a film.", "series": "Hyperfine couplings: single H atoms in oxygen vacancies in amorphous Ga₂O₃", "cell": {"name": "cell 2, site 148", "atoms_with_no_defect": "Ga72 O108", "side_Å": 12.88, "film's_density_g/cm³": 5.26}, "charge": "0", "hydrogen_is": "H on metal", "metals_about_the_vacant_site_in_the_perfect_film": "Ga3", "atoms_within_4_Å_of_the_defect_or_described_below,_by_their_numbers_in_this_cell,_xyz_in_Å": "the vacant site: -2.56 1.43 -0.05; H 179: 0.00 0.00 0.00; Ga 35: -3.15 1.50 -1.32; Ga 19: 0.01 1.40 -0.65; Ga 58: -3.18 0.45 1.30; Ga 39: -0.83 -1.74 0.19; O 143: -1.35 1.85 -1.79; O 148: 0.79 -1.97 1.06; O 73: -1.58 1.14 2.10; O 105: -1.49 -1.35 -1.49; O 95: 1.71 0.59 1.80; O 145: -4.86 0.20 0.54; O 124: 0.19 2.64 0.69; O 150: 1.45 1.46 -1.83; Ga 0: 0.25 1.62 2.32; Ga 24: 2.58 -0.94 0.87; O 83: -3.57 3.07 -2.20; O 86: -4.22 0.22 -2.13; O 131: -2.37 -1.29 1.20; Ga 20: 1.92 -0.32 -2.31; O 157: 1.14 -2.11 -1.99; O 138: -1.85 4.48 -0.53; O 109: 3.09 -0.56 -0.88; Ga 43: -1.62 3.77 -2.35; O 77: -3.76 0.53 3.12; Ga 51: -0.65 4.29 0.81; Ga 14: -0.50 -1.91 -3.00; O 93: 0.37 -0.18 -3.61; Ga 55: -5.20 -0.91 -1.01; O 113: -1.40 -3.52 -0.19; Ga 8: -4.90 -0.10 -3.82; Ga 21: 6.06 0.43 1.00", "about_this_form": ["A wider search in r²SCAN has since found a lower form at this site and charge."], "electrons": "one more than O²⁻, OH⁻, H⁻ and H₂ need", "spin's_spread": {"r²SCAN": 0.033, "LAK": 0.033, "HSE06": 0.031}, "atom_with_the_most_spin_in_its_sphere": {"r²SCAN": "Ga 35", "LAK": "Ga 35", "HSE06": "Ga 35"}, "nuclei,_which_are_any_H_and_the_atoms_with_the_most_spin_or_contact_density": [{"nucleus": "¹H of atom 179", "neighbours_(and_how_many_O_each_metal_has)": "Ga at 1.54 Å (3 O), Ga at 1.93 Å (4 O); nearest O at 2.38 and 2.50 Å", "spin_in_s,_p_and_d": {"r²SCAN": "0.001 0.000 0.000", "LAK": "0.001 0.000 0.000", "HSE06": "0.001 0.000 0.000"}, "isotropic_coupling_MHz": {"r²SCAN": 2.8, "LAK": 2.0, "HSE06": 2.6}, "principal_values_MHz": {"r²SCAN": [1.2, 1.6, 5.5], "LAK": [0.4, 0.9, 4.8], "HSE06": [0.9, 1.3, 5.6]}}, {"nucleus": "⁶⁹Ga of atom 35", "neighbours": "O at 1.85, 1.85 and 1.89 Å; nearest metal Ga at 2.82 Å", "from_the_defect_Å": 1.41, "in_the_perfect_film": "O at 1.79, 1.81, 1.82 and 1.97 Å; nearest metal Ga at 2.83 Å", "moved_from_there_Å": 0.44, "spin_in_s,_p_and_d": {"r²SCAN": "0.112 0.108 0.008", "LAK": "0.113 0.107 0.007", "HSE06": "0.115 0.111 0.011"}, "isotropic_coupling_MHz": {"r²SCAN": 2158, "LAK": 2206, "HSE06": 2190}, "principal_values_MHz": {"r²SCAN": [2087, 2093, 2295], "LAK": [2131, 2137, 2351], "HSE06": [2117, 2122, 2332]}}, {"nucleus": "¹⁷O of atom 145", "neighbours_(and_how_many_O_each_metal_has)": "Ga at 1.86 Å (4 O), Ga at 1.93 Å (5 O), Ga at 2.02 Å (5 O)", "from_the_defect_Å": 2.68, "in_the_perfect_film": "Ga at 1.85 Å (4 O), Ga at 1.91 Å (5 O), Ga at 1.91 Å (5 O)", "moved_from_there_Å": 0.29, "spin_in_s,_p_and_d": {"r²SCAN": "0.010 0.118 0.000", "LAK": "0.011 0.122 0.000", "HSE06": "0.010 0.113 0.000"}, "isotropic_coupling_MHz": {"r²SCAN": -89, "LAK": -94, "HSE06": -85}, "principal_values_MHz": {"r²SCAN": [-65, -66, -136], "LAK": [-70, -72, -139], "HSE06": [-61, -62, -131]}}, {"nucleus": "¹⁷O of atom 143", "neighbours_(and_how_many_O_each_metal_has)": "Ga at 1.83 Å (3 O), Ga at 1.89 Å (3 O), Ga at 2.01 Å (6 O)", "from_the_defect_Å": 2.16, "in_the_perfect_film": "Ga at 1.94 Å (5 O), Ga at 1.97 Å (4 O), Ga at 2.03 Å (6 O), Ga at 2.06 Å (5 O)", "moved_from_there_Å": 0.56, "spin_in_s,_p_and_d": {"r²SCAN": "0.005 0.067 0.000", "LAK": "0.005 0.069 0.000", "HSE06": "0.005 0.065 0.000"}, "isotropic_coupling_MHz": {"r²SCAN": -43.7, "LAK": -45.8, "HSE06": -42.2}, "principal_values_MHz": {"r²SCAN": [-30.0, -30.3, -71.0], "LAK": [-32.6, -32.8, -72.1], "HSE06": [-28.7, -29.1, -68.8]}}, {"nucleus": "⁶⁹Ga of atom 58", "neighbours": "O at 1.86, 1.91, 1.91 and 1.92 Å; nearest metal Ga at 2.82 Å", "from_the_defect_Å": 1.78, "in_the_perfect_film": "O at 1.85, 1.85, 1.87 and 1.88 Å; nearest metal Ga at 2.99 Å", "moved_from_there_Å": 0.31, "spin_in_s,_p_and_d": {"r²SCAN": "0.018 0.033 0.020", "LAK": "0.017 0.030 0.019", "HSE06": "0.019 0.036 0.021"}, "isotropic_coupling_MHz": {"r²SCAN": 340, "LAK": 314, "HSE06": 344}, "principal_values_MHz": {"r²SCAN": [308, 317, 396], "LAK": [282, 287, 374], "HSE06": [312, 319, 402]}}, {"nucleus": "⁶⁹Ga of atom 8", "neighbours": "O at 1.84, 1.86, 1.86, 1.94 and 2.10 Å; nearest metal Ga at 2.87 Å", "from_the_defect_Å": 4.7, "in_the_perfect_film": "O at 1.85, 1.86, 1.87, 1.97 and 1.97 Å; nearest metal Ga at 2.85 Å", "moved_from_there_Å": 0.11, "spin_in_s,_p_and_d": {"r²SCAN": "0.003 0.004 0.001", "LAK": "0.003 0.004 0.001", "HSE06": "0.003 0.004 0.001"}, "isotropic_coupling_MHz": {"r²SCAN": 63.4, "LAK": 58.8, "HSE06": 58.2}, "principal_values_MHz": {"r²SCAN": [60.5, 60.6, 69.0], "LAK": [55.9, 56.0, 64.5], "HSE06": [55.3, 55.5, 63.7]}}, {"nucleus": "⁶⁹Ga of atom 21", "neighbours": "O at 1.86, 1.88, 1.91, 2.02 and 2.06 Å; nearest metal Ga at 2.90 Å", "from_the_defect_Å": 4.49, "in_the_perfect_film": "O at 1.89, 1.91, 1.91, 1.95 and 1.99 Å; nearest metal Ga at 2.88 Å", "moved_from_there_Å": 0.2, "spin_in_s,_p_and_d": {"r²SCAN": "0.002 0.003 0.002", "LAK": "0.002 0.003 0.002", "HSE06": "0.002 0.003 0.002"}, "isotropic_coupling_MHz": {"r²SCAN": 38.5, "LAK": 32.2, "HSE06": 31.7}, "principal_values_MHz": {"r²SCAN": [34.6, 35.6, 45.2], "LAK": [28.4, 29.2, 39.1], "HSE06": [28.1, 28.8, 38.1]}}], "ESR_pattern's_standard_deviation_mT": {"whole": {"r²SCAN": 87.4, "LAK": 89.2, "HSE06": 88.7}, "without_the_nucleus_that_adds_most": {"r²SCAN": 14.1, "LAK": 13.1, "HSE06": 14.2}}, "run_times": ["r²SCAN single point with spin, and hyperfine couplings, in VASP (180 atoms): 1,911 s on 16 vCPUs (Intel Xeon).", "LAK single point with spin, and hyperfine couplings, in VASP (180 atoms): 1,021 s on 16 vCPUs (Intel Xeon).", "HSE06 single point with spin, and hyperfine couplings, in VASP (180 atoms): 5,215 s on 32 vCPUs (AMD EPYC)."]}